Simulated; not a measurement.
{"formula": "SrCuAgSb2", "space_group": "I-4m2", "property": "electric field gradients and quadrupole couplings", "method": {"name": "r²SCAN+rVV10", "program": "dft", "known_error": "In our tests on 74 crystals, 83 quadrupole couplings of various elements lay typically 10% from the measured ones, and within 25% four times in five, though small ones can be far off."}, "notes": ["The gradients are for atoms at rest. Vzz is the tensor's principal value of largest size. A coupling is the size of eQVzz/h, for the isotope's tabulated quadrupole moment Q (Stone, IAEA, INDC(NDS)-0833, 2021).", "Spin–orbit coupling is left out, which can move the gradients at and beside Sb. In our tests it moved some heavy elements' by next to nothing, and Bi's in Bi₂Se₃ by over half."], "caution": "Some of these results are doubtful; see the notes after them.", "values": {"sites": {"Sr": {"Vzz_1e21_V_per_m2": 0.52, "asymmetry": 0.0, "isotope": "87Sr", "quadrupole_coupling_size_MHz": 3.85, "highest_NQR_line_MHz": 0.642}, "Cu": {"Vzz_1e21_V_per_m2": -0.55, "asymmetry": 0.0, "Vzz_axis": "along c", "isotope": "63Cu", "quadrupole_coupling_size_MHz": 2.9, "highest_NQR_line_MHz": 1.45}, "Ag": {"Vzz_1e21_V_per_m2": -1.12, "asymmetry": 0.0}, "Sb": {"Vzz_1e21_V_per_m2": 26.7, "asymmetry": 0.04, "isotope": "121Sb", "quadrupole_coupling_size_MHz": 350, "highest_NQR_line_MHz": 105}}}, "structure": {"cell": {"a": 4.559, "c": 11.8}, "sites": [["Sr", "2a", 0, 0, 0], ["Cu", "2c", 0, 0.5, 0.25], ["Ag", "2d", 0, 0.5, 0.75], ["Sb", "4e", 0, 0, 0.3751]], "relaxed_in": "r²SCAN+rVV10", "starting_structure": "a calculated one from the Alexandria database"}, "ground_state": {"method": "r²SCAN+rVV10", "program": "dft", "energy_above_hull_meV_per_atom": 103, "magnetic_order": "none"}, "notes_on_the_results": {"notes": ["At Cu, a coarser mesh of k-points changes the gradient by 6%.", "By Löwdin's projections, Cu's d orbitals hold 9.80 electrons, and dxy + dx²−y² − (dxz + dyz)/2 − dz² is 0.00, with z along the axis of Vzz. These counts move charge from anions to cations, so they compare only between sites with like neighbours, and to about 0.03 electron. A positive imbalance makes Vzz more positive, but uneven p orbitals, which aren't counted, often outweigh it.", "At Sr, Ag and Sb, a coarser mesh of k-points may change the gradient by up to a quarter, or by 0.04 × 10²¹ V/m² where it is small."]}, "run_times": {"this_property": ["r²SCAN+rVV10 single point with electric field gradients (5 atoms, 3,888 k-points): 17 s on 16 vCPUs (AMD EPYC).", "r²SCAN+rVV10 single point with electric field gradients (5 atoms, 1,600 k-points): 35 s on 4 vCPUs (Intel Xeon).", "r²SCAN+rVV10 single point (5 atoms, 864 k-points): 27 s on 4 vCPUs (Intel Xeon).", "Together these used 8.7 vCPU-minutes."]}}